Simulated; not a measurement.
{"formula": "MgS", "space_group": "R3m", "property": "lattice thermal conductivity", "of": {"temperature_K": 300}, "method": {"name": "the phonons' Boltzmann equation with three-phonon, four-phonon and isotope scattering, and wave-like tunnelling between branches, on forces from r²SCAN", "program": "The DFT code, phono3py 4.13 and FourPhonon 1.3, with our own scripts for the force constants", "known_error": "In our test of r²SCAN near 300 K on 44 crystals that are bonded in three dimensions, it lay typically 13% above single crystals' measured values and 50% above polycrystals', and one in ten was off by a factor of 2."}, "notes": ["The conductivity is a mean over directions, for the perfect lattice as it is at 0 K, whether or not that survives to this temperature.", "The force constants were fitted to the forces in 86 randomly displaced supercells, with Born charges found by perturbation theory with r²SCAN.", "The strongest bonds set the cubic forces' share, which says little of a loosely held atom.", "The carriers' medians are weighted by the heat that each mode carries, and that of the free path needn't be the product of the other two. These medians follow whichever modes still carry the heat, so more scattering can raise them.", "Branches are counted from the lowest at each wavevector.", "The phonons' mesh has 507 wavevectors, and a listed mode's share of the heat is that of all its equivalent wavevectors together. The modes nearest Γ also stand for the longer waves that the mesh misses, so their shares, and those of the lowest frequencies, depend on the mesh.", "Tunnelling between branches is in the conductivity, and is left out of the shares of the heat and of the medians.", "An element's sites are numbered in the order in which the structure lists them.", "Wavevectors q are in the reciprocal axes of the conventional cell.", "The remaining notes are on the crystal's structure and ground state.", "The gap in r²SCAN is typically 20 to 30% too narrow, by our tests."], "caution": "Some of these results are doubtful; see the notes after them.", "structure": {"cell": {"a": 4.021, "c": 77.766}, "sites": [["Mg", "3a", 0, 0, 0], ["Mg", "3a", 0, 0, 0.0832], ["Mg", "3a", 0, 0, 0.1664], ["Mg", "3a", 0, 0, 0.2496], ["Mg", "3a", 0, 0, 0.6248], ["Mg", "3a", 0, 0, 0.7083], ["Mg", "3a", 0, 0, 0.7915], ["Mg", "3a", 0, 0, 0.8747], ["S", "3a", 0, 0, 0.0316], ["S", "3a", 0, 0, 0.1148], ["S", "3a", 0, 0, 0.198], ["S", "3a", 0, 0, 0.2812], ["S", "3a", 0, 0, 0.6564], ["S", "3a", 0, 0, 0.7398], ["S", "3a", 0, 0, 0.823], ["S", "3a", 0, 0, 0.9062]], "relaxed_in": "r²SCAN", "starting_structure": "a guess, made by putting other elements into another crystal's structure, and relaxing or resizing it with learned potentials"}, "values": {"conductivity_W_per_m_K": 30, "conductivity_by_axis_W_per_m_K": {"a": 32, "b": 32, "c": 25}, "isotopically_pure_conductivity_W_per_m_K": 31, "conductivity_in_100_nm_grains_W_per_m_K": 16, "conductivity_by_axis_within_one_100_nm_grain_W_per_m_K": {"a": 17, "b": 17, "c": 14}, "frequency_below_which_heat_is_carried_in_100_nm_grains_cm-1": {"50%": 120, "90%": 221}, "percent_of_heat_by_the_lowest_three_branches_in_100_nm_grains": 15, "lattice_thermal_diffusivity_mm2_per_s": 18, "isochoric_heat_capacity_MJ_per_m3_K": 1.6, "heat_carriers": {"median_free_path_nm": 63, "median_speed_km_per_s": 3.2, "median_lifetime_ps": 17, "percent_of_heat_capacity_that_carries_half_the_heat": 4.6}, "frequency_below_which_heat_is_carried_cm-1": {"50%": 96, "90%": 182}, "percent_of_heat_by_frequency_cm-1": {"0 to 25": 5, "25 to 50": 18, "50 to 75": 16, "75 to 100": 14, "100 to 125": 16, "125 to 150": 14, "150 to 175": 7, "175 to 200": 3, "200 to 225": 2, "225 to 250": 2, "over 250": 4}, "percent_of_heat_by_branch": {"1": 8, "2": 9, "3": 5, "4": 6, "5": 13, "6": 6, "7 to 48": 53}, "modes_that_carry_the_most_heat": [{"branch": 5, "at": "q = (1/13, 0, 0)", "equivalent_wavevectors": 6, "frequency_cm-1": 49, "speed_km_per_s": 6.4, "lifetime_ps": 120, "percent_of_heat": 4.8}, {"branch": 5, "at": "q = (1/13, 0, 1)", "equivalent_wavevectors": 6, "frequency_cm-1": 54, "speed_km_per_s": 6.2, "lifetime_ps": 81, "percent_of_heat": 2.5}, {"branch": 6, "at": "q = (0, 1/13, 1)", "equivalent_wavevectors": 6, "frequency_cm-1": 57, "speed_km_per_s": 6.6, "lifetime_ps": 65, "percent_of_heat": 2.2}, {"branch": 5, "at": "q = (0, 0, 1)", "equivalent_wavevectors": 2, "frequency_cm-1": 29, "speed_km_per_s": 6.8, "lifetime_ps": 210, "percent_of_heat": 1.8}, {"branch": 1, "at": "q = (1/13, 0, 0)", "equivalent_wavevectors": 6, "frequency_cm-1": 23, "speed_km_per_s": 3.0, "lifetime_ps": 160, "percent_of_heat": 1.5}, {"branch": 2, "at": "q = (1/13, 0, 0)", "equivalent_wavevectors": 6, "frequency_cm-1": 23, "speed_km_per_s": 3.2, "lifetime_ps": 130, "percent_of_heat": 1.3}, {"branch": 2, "at": "q = (1/13, 0, 1)", "equivalent_wavevectors": 6, "frequency_cm-1": 27, "speed_km_per_s": 3.2, "lifetime_ps": 150, "percent_of_heat": 1.2}, {"branch": 2, "at": "q = (1/13, 1/13, 1)", "equivalent_wavevectors": 12, "frequency_cm-1": 44, "speed_km_per_s": 3.1, "lifetime_ps": 83, "percent_of_heat": 1.0}], "heat_capacity_weighted_anharmonic_linewidth_percent_of_frequency": 0.65, "cubic_forces_at_classical_thermal_displacements_percent_of_harmonic": 20, "four_phonon_percent_of_heat_carrying_phonons_scattering": 13, "tunnelling_percent_of_conductivity": 2}, "ground_state": {"method": "r²SCAN", "program": "dft", "energy_above_hull_meV_per_atom": 25, "magnetic_order": "none"}, "notes_on_the_results": {"notes": ["The conductivity would be 17% higher without four-phonon scattering, and 6% lower in the relaxation-time approximation.", "Our own correction for the longest sound waves, which phono3py's mesh samples poorly, gives 8% of the conductivity.", "The grains' walls are taken to scatter every phonon. The conductivity in grains includes 0.52 W/(m K) of tunnelling, which was calculated again with the walls' scattering added to the modes' widths. The values by axis within one grain include tunnelling.", "By the fitted force constants, the lowest optical mode at Γ is 38 cm⁻¹, moving the atoms mostly perpendicular to c, with 57% of its kinetic energy on S (12% on S3 and 12% on S5) and 43% on Mg; and the lowest mode of the waves that double the cell, at q = (0, 0, 3/2), is 19 cm⁻¹, moving the atoms mostly perpendicular to c, with 57% of its kinetic energy on S (14% on S2 and 12% on S7) and 43% on Mg (11% on Mg7). Under 40 cm⁻¹ the fit can be off by tens of cm⁻¹, and can hide a weak instability. A mode can be low because its atoms are heavy, so these shares needn't show which atom is held most loosely.", "In its harmonic spectrum, by frozen waves, a mode at Γ or on the zone's boundary is too soft, beside the calculation's noise, to be sure of its frequency or that it's real.", "The remaining notes are on the crystal's structure and ground state.", "The crystal lies 25 meV per atom above another structure of this formula, a measured one (COD 9008672) in space group Fm-3m."]}, "run_times": {"this_property": ["Drawing of randomly displaced supercells: 1 s on 4 vCPUs (Intel Xeon).", "r²SCAN single point, 90 runs: from 4 s (64 atoms, 4 k-points) to 61 s (48 atoms, 16 k-points) on 16 vCPUs, summing to 18 min.", "r²SCAN DFPT permittivity and Born charges with their ground state (16 atoms, 49 k-points, further k-points of its own for the field's response): 40 s on 16 vCPUs (Intel Xeon).", "phono3py and FourPhonon, phonon Boltzmann transport with three-phonon scattering and randomly sampled four-phonon processes, after a fit of force constants to given forces (16 atoms, 507 three-phonon q-points): 4.5 min on 16 vCPUs (Intel Xeon).", "Together these used 6.2 vCPU-hours."]}}